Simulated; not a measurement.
{"material": "Ia-3 AgSbF₆(110) on P-4m2 Ga₂AsP(112) [zincblende (110)]", "family": "junctions of semiconductors and insulators", "design": {"substrate": "Ga2AsP", "film": "AgSbF6", "fit": 1}, "method": "One abrupt interface between two stoichiometric slabs in vacuum, at 0 K, with the film strained to the substrate. Indices are on the axes of each space group's standard setting. Each crystal was relaxed beforehand in r²SCAN+rVV10 in VASP. The learned potential PET-MAD ranked its faces and endings, and with D3 chose the arrangement, and but for magnetic metals and some other magnets set the film's thinning and inner displacements and each slab's far face, which DFT holds as they are. r²SCAN+rVV10 in our DFT code (PAW, 480 eV, dipole correction) relaxed up to 6 Å on each side of the interface, and the same atoms of each slab alone, for up to three pairs of endings. The values are those of the pair with the highest work of separation less the cost of its two cuts, which is the potential's less what the bare slabs gain in DFT. Band edges are those of the unstrained bulk crystals in HSE06, plus any spin–orbit shift from r²SCAN in VASP, lined up by the atoms' potentials in each slab's middle, and followed to the interface along any field there.", "check_against_measurements": {"summary": "The valence offsets were compared with published measurements on 103 pairs, whatever face was measured, and the conduction offsets on 40, many of them derived from measured gaps. They were 0.91 and 0.93 eV off (root mean square). Half of the valence offsets were within 0.38 eV, but 19 missed by over 1 eV, and the worst by 3.9 eV. Sorted afterwards, those with a face that is said to be made neutral by a partly filled plane, or with a warning of a field, did no better than predicting no change, and those with a gap of over 6 eV were about 1.2 eV off. The work and the dipole are unchecked. About a fifth of the library was added after this comparison: most of its magnets, ordered alloys and semimetals, every crystal of over 24 atoms, and those with Pr, Nd or a noble gas.", "properties": {"valence offset": {"bar": "missed, with a mean error in a change of 0.92 eV, against a bar of 0.35 and 1.76 for predicting no change", "least_change_taken_as_resolved": "0.95 eV"}, "conduction offset": {"bar": "missed, with a mean error in a change of 0.70 eV, against a bar of 0.35 and 1.42 for predicting no change", "least_change_taken_as_resolved": "0.95 eV"}}}, "warnings": ["Ga₂AsP is a small ordered cell, which stands for a crystal whose mixed atoms are usually disordered. Its gap and band edges may differ from a random one's by a few tenths of an eV.", "Only those faces of AgSbF₆ that have small cells were tried, so it may have one of lower energy.", "Nothing tests how far the two crystals would react in time, or whether this interface could be grown. Other faces, endings or oxygen contents can give very different values."], "caution": "Some of these results are doubtful; see the notes after them.", "substrate": {"formula": "Ga2AsP", "space_group": "P-4m2", "lattice_lengths_A": [3.912, 3.912, 5.561], "face": "(112)", "cells_in_the_ending": 1, "outer_planes_before_relaxing": "Ga₂AsP, Ga₂AsP at 2.0 Å", "on_the_relaxed_bare_face": "each element's outermost atom lies at a depth of 0.0 Å for As, 0.1 Å for P and 0.7 Å for Ga", "hse06_gap_eV": 1.76, "r2scan_rvv10_gap_without_spin_orbit_coupling_eV": 1.45, "spin_orbit_coupling_included": true, "bare_ionisation_energy_eV": 5.39, "bare_electron_affinity_eV": 3.63}, "film": {"formula": "AgSbF6", "space_group": "Ia-3", "lattice_lengths_A": [9.587, 9.587, 9.587], "face": "(110)", "cells_in_the_ending": 1, "outer_planes_before_relaxing": "F, F₂ at 0.5 Å, F₂ at 1.3 Å, Ag₂Sb₂F at 1.7 Å (the cut goes through a plane of F₃, and leaves it partly filled, with F)", "on_the_relaxed_bare_face": "each element's outermost atom lies at a depth of 0.0 Å for F, 1.8 Å for Sb and 2.0 Å for Ag", "note": "The lattice lengths are the unstrained crystal's, and the bare levels the strained film's.", "hse06_gap_eV": 3.34, "r2scan_rvv10_gap_without_spin_orbit_coupling_eV": 2.0, "spin_orbit_coupling_included": true, "bare_ionisation_energy_eV": 9.07, "bare_electron_affinity_eV": 5.74}, "fit": "2 cells of AgSbF₆(110) on 3 of Ga₂AsP(112), with [001] along [20-1], in 130.2 Å² and 336 atoms; the film is strained by +0.2% and −0.1% in the plane and +0.2% along its normal", "values": {"valence_offset_eV": -2.46, "conduction_offset_eV": -0.88, "work_of_separation_J_per_m2": 0.48, "shortest_distance_across_A": 2.12, "interface_dipole_eV": 1.22, "alignment": "staggered (type II), with the lower conduction edge in AgSbF₆ and the higher valence edge in Ga₂AsP"}, "standard_errors": {}, "definitions": {"valence_offset_eV": "The film's valence edge less the substrate's.", "conduction_offset_eV": "The film's conduction edge less the substrate's.", "work_of_separation_J_per_m2": "The energy to part the interface into two relaxed slabs, with the film still strained.", "shortest_distance_across_A": "The shortest distance between an atom of the substrate and one of the film.", "interface_dipole_eV": "How far joining raises the film's levels against the substrate's, from where a common vacuum level puts them."}, "search": ["the learned potential PET-MAD, with D3's dispersion, relaxed 32 placings, and has a work of separation of 0.50 J/m² for this one", "Ga₂AsP ends, before relaxing and in one cell of its face, in Ga₂AsP, Ga₂AsP at 2.0 Å", "AgSbF₆ ends, before relaxing and in one cell of its face, in F, F₂ at 0.5 Å, F₂ at 1.3 Å, Ag₂Sb₂F at 1.7 Å (the cut goes through a plane of F₃, and leaves it partly filled, with F)", "Ga₂AsP's indices are on its ordered cell's axes, and its (112) is the (110) face of its parent zincblende"], "other_endings": [], "bonding": "shortest distance across 2.12 Å (F–Ga, the film's atom first); contacts within 1.17 times their covalent radii and 0.7 Å of both atoms' shortest: Ag–P 0.8 per nm² at 2.33 Å, Ag–As 1.5 per nm² at 2.49–2.55 Å", "structure": {"cell_A": [[5.533, 7.845, 0.0], [-11.065, 7.845, 0.0], [0.0, 0.0, 57.6]], "symbols": "Ga As P Ga Ga As P Ga Ga As P Ga Ga As P Ga Ga As P Ga Ga As P Ga Ga As P Ga Ga As P Ga Ga As P Ga Ga As P Ga Ga As P Ga Ga As P Ga Ga As P Ga Ga As P Ga Ga As P Ga Ga As P Ga Ga As P Ga Ga As P Ga Ga As P Ga Ga As P Ga Ga As P Ga Ga As P Ga Ga As P Ga Ga As P Ga Ga As P Ga Ga As P Ga Ga As P Ga Ga As P Ga Ga As P Ga Ga As P Ga Ga As P Ga Ga As P Ga Ga As P Ga Ga As P Ga Ga As P Ga Ga As P Ga F F F F F F Ag Ag Sb Sb F F F F F F F F F F F F Ag Ag Sb Sb F F F F F F F F F F F F Ag Ag Sb Sb F F F F F F F F F F F F Ag Ag Sb Sb F F F F F F F F F F F F Ag Ag Sb Sb F F F F F F F F F F F F Ag Ag Sb Sb F F F F F F F F F F F F Ag Ag Sb Sb F F F F F F F F F F F F Ag Ag Sb Sb F F F F F F F F F F F F Ag Ag Sb Sb F F F F F F F F F F F F Ag Ag Sb Sb F F F F F F F F F F F F Ag Ag Sb Sb F F F F F F F F F F F F Ag Ag Sb Sb F F F F F F", "substrate_atoms": 144, "positions_from_the_learned_potential_A": [[-3.71, 11.66, 7.35], [-8.11, 5.83, 6.68], [-2.62, 9.69, 6.8], [-9.33, 7.78, 7.39], [-1.37, 9.68, 8.82], [-5.54, 11.7, 8.91], [-5.54, 15.6, 8.95], [-6.94, 5.85, 8.85], [-9.65, 7.74, 10.87], [-2.74, 9.74, 10.86], [-2.75, 13.64, 10.85], [-4.15, 11.72, 10.91], [-6.92, 5.77, 12.8], [-5.53, 15.61, 12.83], [-5.53, 11.69, 12.83], [-1.38, 9.76, 12.87], [-4.15, 11.66, 14.76], [-2.77, 13.66, 14.79], [-2.77, 9.74, 14.79], [-9.68, 7.81, 14.83], [-1.38, 9.71, 16.72], [-5.53, 11.71, 16.76], [-5.53, 15.63, 16.76], [-6.92, 5.86, 16.79], [-9.68, 7.76, 18.68], [-2.77, 9.76, 18.72], [-2.77, 13.68, 18.72], [-4.15, 11.75, 18.75], [-6.92, 5.81, 20.64], [-5.53, 15.65, 20.68], [-5.53, 11.73, 20.68], [-1.38, 9.8, 20.71], [-4.15, 11.7, 22.6], [-2.77, 13.7, 22.64], [-2.77, 9.78, 22.64], [-4.15, 7.85, 22.67], [-1.38, 9.75, 24.56], [-5.52, 11.74, 24.6], [-11.03, 7.82, 24.63], [-6.91, 5.88, 24.63], [-9.67, 7.77, 26.61], [-2.84, 9.79, 26.47], [-2.77, 13.69, 26.55], [-4.19, 11.8, 26.68], [-6.66, 5.91, 28.23], [-5.27, 7.82, 28.65], [-5.41, 11.79, 28.69], [-1.26, 9.81, 28.27], [1.82, 3.82, 7.35], [2.96, 5.83, 6.68], [-8.15, 9.69, 6.8], [1.74, 7.78, 7.39], [-6.9, 9.68, 8.82], [-0.01, 3.85, 8.91], [-0.0, 7.76, 8.95], [-6.94, 13.69, 8.85], [1.41, 7.74, 10.87], [-8.27, 9.74, 10.86], [2.79, 5.8, 10.85], [1.39, 3.88, 10.91], [-6.92, 13.61, 12.8], [0.0, 7.76, 12.83], [0.0, 3.84, 12.83], [-6.92, 9.76, 12.87], [1.38, 3.82, 14.76], [2.77, 5.81, 14.79], [-8.3, 9.74, 14.79], [1.38, 7.81, 14.83], [-6.92, 9.71, 16.72], [-0.0, 3.86, 16.76], [0.0, 7.78, 16.76], [-6.92, 13.7, 16.79], [1.38, 7.76, 18.68], [-8.3, 9.76, 18.72], [2.77, 5.83, 18.72], [1.38, 3.91, 18.75], [-6.92, 13.65, 20.64], [0.0, 7.8, 20.68], [0.0, 3.88, 20.68], [-6.92, 9.8, 20.71], [1.38, 3.86, 22.6], [2.77, 5.85, 22.64], [-8.3, 9.78, 22.64], [-9.68, 7.85, 22.67], [-6.92, 9.75, 24.56], [0.01, 3.88, 24.59], [0.01, 7.83, 24.65], [-6.9, 13.75, 24.62], [1.37, 7.79, 26.68], [-8.32, 9.79, 26.56], [2.77, 5.89, 26.53], [1.39, 3.96, 26.62], [-6.73, 13.65, 28.27], [-10.87, 7.77, 28.73], [0.17, 3.99, 28.6], [-6.46, 9.82, 28.08], [-3.71, 3.82, 7.35], [-2.58, 5.83, 6.68], [2.92, 9.69, 6.8], [-3.8, 7.78, 7.39], [-1.37, 1.84, 8.82], [-0.01, 11.7, 8.91], [-5.54, 7.76, 8.95], [-1.41, 5.85, 8.85], [-4.12, 7.74, 10.87], [2.8, 9.74, 10.86], [-2.75, 5.8, 10.85], [-4.15, 3.88, 10.91], [-1.38, 5.77, 12.8], [-5.53, 7.76, 12.83], [0.0, 11.69, 12.83], [-1.38, 1.92, 12.87], [-4.15, 3.82, 14.76], [-2.77, 5.81, 14.79], [2.77, 9.74, 14.79], [-4.15, 7.81, 14.83], [-1.38, 1.87, 16.72], [0.0, 11.71, 16.76], [-5.53, 7.78, 16.76], [-1.38, 5.86, 16.79], [-4.15, 7.76, 18.68], [2.77, 9.76, 18.72], [-2.77, 5.83, 18.72], [-4.15, 3.91, 18.75], [-1.38, 5.81, 20.64], [-5.53, 7.8, 20.68], [0.0, 11.73, 20.68], [-1.38, 1.96, 20.71], [-4.15, 3.86, 22.6], [-2.77, 5.85, 22.64], [2.77, 9.78, 22.64], [1.38, 7.85, 22.67], [-1.39, 1.88, 24.6], [0.03, 11.73, 24.6], [-5.54, 7.82, 24.55], [-1.35, 5.88, 24.6], [-4.2, 7.78, 26.5], [2.81, 9.75, 26.64], [-2.8, 5.86, 26.48], [-4.09, 3.91, 26.6], [-1.12, 5.81, 28.09], [-0.0, 7.8, 28.8], [-5.5, 3.9, 28.46], [-1.0, 2.0, 28.37], [-3.46, 4.22, 50.92], [-9.85, 7.92, 50.54], [-7.54, 9.34, 50.14], [-3.91, 6.45, 49.45], [-1.49, 5.12, 49.31], [-7.66, 6.91, 49.23], [0.83, 4.61, 48.57], [2.97, 8.38, 48.88], [-8.83, 8.45, 49.07], [-3.33, 4.66, 49.11], [1.18, 2.17, 48.84], [-5.14, 4.15, 48.81], [-2.77, 2.89, 48.67], [-9.95, 7.51, 47.86], [-7.74, 8.95, 47.56], [2.59, 6.58, 47.3], [-3.22, 5.08, 47.25], [-0.6, 3.58, 46.95], [-1.32, 0.98, 46.75], [0.23, 6.21, 46.15], [2.16, 4.39, 45.9], [1.03, 1.75, 45.8], [-2.18, 6.53, 45.65], [-7.71, 10.13, 45.44], [-0.76, 2.34, 45.53], [2.03, 6.25, 45.51], [-2.57, 2.89, 45.29], [1.9, 8.12, 45.16], [3.83, 6.32, 44.91], [-0.18, 3.7, 44.33], [-0.89, 1.08, 44.1], [-9.17, 7.57, 43.92], [1.48, 5.91, 43.73], [-4.64, 3.71, 43.56], [-2.4, 5.24, 43.32], [-9.59, 9.92, 42.73], [-7.24, 8.69, 42.48], [-2.38, 2.75, 42.38], [3.41, 8.19, 42.14], [0.65, 4.28, 42.13], [-3.51, 4.26, 42.13], [-9.04, 8.2, 42.13], [-4.65, 5.77, 41.88], [-10.85, 7.71, 41.77], [-8.5, 6.47, 41.53], [0.91, 11.12, 40.93], [-2.4, 4.82, 40.69], [-0.2, 2.66, 40.52], [-8.91, 8.82, 40.34], [2.17, 7.49, 40.17], [1.48, 4.87, 39.93], [-2.55, 2.27, 39.34], [-0.6, 0.46, 39.09], [-4.47, 5.67, 38.99], [-7.66, 10.15, 38.73], [-2.13, 6.25, 38.74], [2.03, 6.25, 38.74], [-0.74, 2.33, 38.73], [-8.07, 6.81, 38.5], [-0.89, 4.19, 38.38], [1.06, 2.4, 38.12], [2.59, 7.62, 37.54], [1.87, 5.0, 37.3], [-3.64, 3.65, 37.12], [-1.29, 1.99, 36.94], [-10.17, 7.64, 36.77], [-7.93, 9.16, 36.53], [-4.19, 6.03, 35.99], [-1.81, 4.94, 35.76], [-8.0, 6.69, 35.46], [0.43, 4.14, 35.67], [3.11, 8.17, 35.24], [-9.1, 8.23, 35.33], [-3.58, 4.33, 35.36], [0.88, 1.94, 35.12], [0.16, 11.64, 35.02], [-2.94, 2.62, 34.81], [-10.27, 7.41, 34.08], [-8.07, 8.82, 33.82], [2.74, 6.18, 33.57], [-3.47, 5.03, 33.61], [-0.87, 3.72, 33.51], [-1.38, 1.08, 32.87], [0.99, 5.36, 31.71], [-7.84, 11.9, 31.64], [0.37, 2.46, 31.47], [-0.33, 7.37, 31.47], [-4.4, 3.79, 30.53], [-1.44, 2.76, 32.0], [2.82, 5.92, 31.69], [-3.34, 2.74, 32.21], [2.23, 7.67, 31.38], [-6.43, 14.29, 31.54], [-1.67, 4.41, 31.09], [-1.9, 1.96, 30.23], [2.88, 5.8, 29.72], [-6.23, 12.07, 50.92], [-1.55, 7.92, 50.54], [0.76, 9.34, 50.14], [4.39, 6.45, 49.45], [-4.26, 12.97, 49.31], [0.64, 6.91, 49.23], [-1.94, 12.45, 48.57], [-5.33, 8.38, 48.88], [-0.53, 8.45, 49.07], [-6.09, 12.51, 49.11], [-1.59, 10.01, 48.84], [-7.91, 12.0, 48.81], [-5.53, 10.73, 48.67], [-1.65, 7.51, 47.86], [0.56, 8.95, 47.56], [-5.71, 6.58, 47.3], [-5.98, 12.92, 47.25], [-3.37, 11.42, 46.95], [-4.08, 8.82, 46.75], [-8.07, 6.21, 46.15], [-6.14, 4.39, 45.9], [-1.73, 9.59, 45.8], [-4.94, 14.37, 45.65], [0.59, 10.13, 45.44], [-3.53, 10.18, 45.53], [-6.27, 6.25, 45.51], [-5.33, 10.73, 45.29], [-6.4, 8.12, 45.16], [-4.47, 6.32, 44.91], [-2.94, 11.54, 44.33], [-3.66, 8.93, 44.1], [-0.88, 7.57, 43.92], [-6.82, 5.91, 43.73], [-7.41, 11.56, 43.56], [-5.16, 13.09, 43.32], [-1.29, 9.92, 42.73], [1.06, 8.69, 42.48], [-5.14, 10.6, 42.38], [-4.89, 8.19, 42.14], [-2.12, 12.13, 42.13], [-6.28, 12.11, 42.13], [-0.75, 8.2, 42.13], [3.65, 5.77, 41.88], [-2.55, 7.71, 41.77], [-0.2, 6.47, 41.53], [-7.39, 11.12, 40.93], [-5.16, 12.66, 40.69], [-2.96, 10.5, 40.52], [-0.61, 8.82, 40.34], [-6.13, 7.49, 40.17], [-6.82, 4.87, 39.93], [-5.32, 10.12, 39.34], [-3.37, 8.31, 39.09], [3.83, 5.67, 38.99], [0.64, 10.15, 38.73], [-4.89, 14.09, 38.74], [-6.27, 6.25, 38.74], [-3.51, 10.17, 38.73], [0.23, 6.81, 38.5], [-3.65, 12.04, 38.38], [-1.7, 10.24, 38.12], [-5.71, 7.62, 37.54], [-6.42, 5.0, 37.3], [-6.41, 11.49, 37.12], [-4.06, 9.83, 36.94], [-1.87, 7.64, 36.77], [0.37, 9.16, 36.53], [-6.79, 13.89, 35.87], [-4.44, 12.6, 35.69], [0.42, 6.59, 35.69], [-2.21, 11.87, 35.63], [-4.93, 8.15, 35.37], [-0.68, 8.11, 35.33], [-6.25, 12.15, 35.37], [-1.78, 9.62, 34.94], [-8.03, 11.64, 34.94], [-5.67, 10.38, 34.83], [-1.61, 7.15, 33.97], [0.58, 8.54, 33.96], [-6.13, 6.86, 33.57], [-6.0, 12.55, 33.54], [-3.4, 11.25, 32.26], [-3.8, 8.78, 33.28], [-8.57, 6.14, 32.46], [-0.93, 12.3, 32.29], [-1.27, 9.52, 32.18], [-9.93, 7.76, 31.13], [-6.55, 10.16, 32.58], [-3.11, 9.5, 31.68], [-6.79, 6.25, 31.91], [-4.88, 9.52, 30.99], [-7.19, 8.04, 31.31], [-5.05, 6.32, 31.18], [-2.5, 10.13, 29.91], [-2.78, 7.74, 31.01], [-7.52, 5.73, 30.13]], "relaxed_positions_A": [[-3.71, 11.66, 7.35], [-8.11, 5.83, 6.68], [-2.62, 9.69, 6.8], [-9.33, 7.78, 7.39], [-1.37, 9.68, 8.82], [-5.54, 11.7, 8.91], [-5.54, 15.6, 8.95], [-6.94, 5.85, 8.85], [-9.65, 7.74, 10.87], [-2.74, 9.74, 10.86], [-2.75, 13.64, 10.85], [-4.15, 11.72, 10.91], [-6.92, 5.77, 12.8], [-5.53, 15.61, 12.83], [-5.53, 11.69, 12.83], [-1.38, 9.76, 12.87], [-4.15, 11.66, 14.76], [-2.77, 13.66, 14.79], [-2.77, 9.74, 14.79], [-9.68, 7.81, 14.83], [-1.38, 9.71, 16.72], [-5.53, 11.71, 16.76], [-5.53, 15.63, 16.76], [-6.92, 5.86, 16.79], [-9.68, 7.76, 18.68], [-2.77, 9.76, 18.72], [-2.77, 13.68, 18.72], [-4.15, 11.75, 18.75], [-6.92, 5.81, 20.64], [-5.53, 15.65, 20.68], [-5.53, 11.73, 20.68], [-1.38, 9.8, 20.71], [-4.15, 11.7, 22.6], [-2.77, 13.7, 22.64], [-2.77, 9.78, 22.64], [-4.15, 7.85, 22.67], [-1.39, 9.74, 24.55], [-5.52, 11.75, 24.61], [-11.04, 7.82, 24.62], [-6.91, 5.87, 24.62], [-9.67, 7.77, 26.58], [-2.84, 9.79, 26.5], [-2.78, 13.69, 26.55], [-4.2, 11.8, 26.68], [-6.66, 5.91, 28.2], [-5.29, 7.81, 28.67], [-5.42, 11.79, 28.71], [-1.22, 9.8, 28.24], [1.82, 3.82, 7.35], [2.96, 5.83, 6.68], [-8.15, 9.69, 6.8], [1.74, 7.78, 7.39], [-6.9, 9.68, 8.82], [-0.01, 3.85, 8.91], [-0.0, 7.76, 8.95], [-6.94, 13.69, 8.85], [1.41, 7.74, 10.87], [-8.27, 9.74, 10.86], [2.79, 5.8, 10.85], [1.39, 3.88, 10.91], [-6.92, 13.61, 12.8], [0.0, 7.76, 12.83], [0.0, 3.84, 12.83], [-6.92, 9.76, 12.87], [1.38, 3.82, 14.76], [2.77, 5.81, 14.79], [-8.3, 9.74, 14.79], [1.38, 7.81, 14.83], [-6.92, 9.71, 16.72], [0.0, 3.86, 16.76], [0.0, 7.78, 16.76], [-6.92, 13.7, 16.79], [1.38, 7.76, 18.68], [-8.3, 9.76, 18.72], [2.77, 5.83, 18.72], [1.38, 3.91, 18.75], [-6.92, 13.65, 20.64], [0.0, 7.8, 20.68], [0.0, 3.88, 20.68], [-6.92, 9.8, 20.71], [1.38, 3.86, 22.6], [2.77, 5.85, 22.64], [-8.3, 9.78, 22.64], [-9.68, 7.85, 22.67], [-6.92, 9.75, 24.55], [0.01, 3.88, 24.6], [0.02, 7.83, 24.65], [-6.9, 13.75, 24.61], [1.38, 7.79, 26.64], [-8.31, 9.78, 26.56], [2.75, 5.88, 26.51], [1.38, 3.95, 26.61], [-6.75, 13.62, 28.23], [-10.94, 7.76, 28.66], [0.22, 3.99, 28.64], [-6.47, 9.82, 28.11], [-3.71, 3.82, 7.35], [-2.58, 5.83, 6.68], [2.92, 9.69, 6.8], [-3.8, 7.78, 7.39], [-1.37, 1.84, 8.82], [-0.01, 11.7, 8.91], [-5.54, 7.76, 8.95], [-1.41, 5.85, 8.85], [-4.12, 7.74, 10.87], [2.8, 9.74, 10.86], [-2.75, 5.8, 10.85], [-4.15, 3.88, 10.91], [-1.38, 5.77, 12.8], [-5.53, 7.76, 12.83], [0.0, 11.69, 12.83], [-1.38, 1.92, 12.87], [-4.15, 3.82, 14.76], [-2.77, 5.81, 14.79], [2.77, 9.74, 14.79], [-4.15, 7.81, 14.83], [-1.38, 1.87, 16.72], [0.0, 11.71, 16.76], [-5.53, 7.78, 16.76], [-1.38, 5.86, 16.79], [-4.15, 7.76, 18.68], [2.77, 9.76, 18.72], [-2.77, 5.83, 18.72], [-4.15, 3.91, 18.75], [-1.38, 5.81, 20.64], [-5.53, 7.8, 20.68], [0.0, 11.73, 20.68], [-1.38, 1.96, 20.71], [-4.15, 3.86, 22.6], [-2.77, 5.85, 22.64], [2.77, 9.78, 22.64], [1.38, 7.85, 22.67], [-1.39, 1.89, 24.57], [0.02, 11.72, 24.6], [-5.55, 7.82, 24.57], [-1.35, 5.89, 24.6], [-4.21, 7.77, 26.52], [2.81, 9.76, 26.63], [-2.79, 5.86, 26.5], [-4.1, 3.9, 26.59], [-1.11, 5.79, 28.1], [0.03, 7.81, 28.75], [-5.49, 3.91, 28.48], [-0.98, 2.03, 28.33], [-3.49, 4.18, 50.92], [-9.88, 7.88, 50.54], [-7.57, 9.3, 50.14], [-3.95, 6.41, 49.45], [-1.52, 5.08, 49.31], [-7.69, 6.87, 49.23], [0.79, 4.57, 48.57], [2.94, 8.34, 48.88], [-8.86, 8.41, 49.07], [-3.36, 4.62, 49.11], [1.15, 2.13, 48.84], [-5.18, 4.11, 48.81], [-2.8, 2.84, 48.67], [-9.99, 7.47, 47.86], [-7.77, 8.91, 47.56], [2.55, 6.54, 47.3], [-3.25, 5.04, 47.25], [-0.63, 3.54, 46.95], [-1.35, 0.94, 46.74], [0.2, 6.17, 46.14], [2.13, 4.35, 45.89], [1.0, 1.7, 45.79], [-2.21, 6.49, 45.65], [-7.74, 10.09, 45.44], [-0.8, 2.29, 45.53], [2.0, 6.21, 45.51], [-2.6, 2.84, 45.28], [1.86, 8.08, 45.16], [3.8, 6.28, 44.91], [-0.21, 3.66, 44.33], [-0.92, 1.04, 44.09], [-9.21, 7.53, 43.92], [1.44, 5.87, 43.73], [-4.67, 3.67, 43.56], [-2.43, 5.2, 43.32], [-9.62, 9.88, 42.73], [-7.27, 8.65, 42.48], [-2.41, 2.71, 42.38], [3.37, 8.15, 42.14], [0.61, 4.24, 42.13], [-3.54, 4.22, 42.13], [-9.08, 8.16, 42.13], [-4.68, 5.73, 41.88], [-10.88, 7.67, 41.77], [-8.53, 6.43, 41.52], [0.88, 11.08, 40.93], [-2.43, 4.78, 40.69], [-0.23, 2.62, 40.52], [-8.94, 8.78, 40.34], [2.14, 7.45, 40.16], [1.45, 4.83, 39.93], [-2.58, 2.23, 39.34], [-0.63, 0.42, 39.09], [-4.5, 5.63, 38.99], [-7.69, 10.11, 38.73], [-2.16, 6.2, 38.74], [2.0, 6.2, 38.74], [-0.77, 2.29, 38.73], [-8.1, 6.77, 38.49], [-0.92, 4.15, 38.38], [1.03, 2.35, 38.12], [2.56, 7.58, 37.54], [1.84, 4.96, 37.3], [-3.67, 3.6, 37.12], [-1.32, 1.95, 36.94], [-10.21, 7.59, 36.76], [-7.96, 9.12, 36.52], [-4.2, 5.94, 36.02], [-1.81, 4.85, 35.78], [-8.03, 6.67, 35.48], [0.49, 4.18, 35.51], [3.25, 8.12, 35.19], [-9.14, 8.2, 35.33], [-3.57, 4.27, 35.35], [0.84, 1.91, 35.16], [0.18, 11.56, 35.02], [-2.94, 2.57, 34.82], [-10.33, 7.34, 34.14], [-8.11, 8.82, 33.84], [2.78, 6.2, 33.59], [-3.48, 4.99, 33.62], [-0.87, 3.73, 33.5], [-1.31, 1.12, 32.94], [0.94, 5.57, 31.76], [-7.96, 11.91, 31.78], [0.41, 2.46, 31.48], [-0.08, 7.84, 31.3], [-4.4, 3.71, 30.53], [-1.38, 2.75, 31.97], [2.8, 5.93, 31.71], [-3.28, 2.72, 32.23], [2.38, 7.76, 31.46], [-6.42, 14.16, 31.58], [-1.67, 4.39, 31.07], [-1.86, 1.92, 30.25], [2.85, 5.77, 29.77], [-6.26, 12.03, 50.92], [-1.58, 7.88, 50.54], [0.73, 9.3, 50.14], [4.35, 6.41, 49.45], [-4.29, 12.92, 49.31], [0.61, 6.87, 49.23], [-1.97, 12.41, 48.57], [-5.36, 8.34, 48.88], [-0.56, 8.41, 49.07], [-6.13, 12.47, 49.11], [-1.62, 9.97, 48.84], [-7.94, 11.95, 48.81], [-5.56, 10.69, 48.67], [-1.69, 7.47, 47.86], [0.53, 8.91, 47.56], [-5.75, 6.54, 47.3], [-6.02, 12.88, 47.25], [-3.4, 11.38, 46.95], [-4.12, 8.78, 46.74], [-8.1, 6.17, 46.14], [-6.17, 4.35, 45.89], [-1.77, 9.55, 45.79], [-4.98, 14.33, 45.65], [0.56, 10.09, 45.44], [-3.56, 10.14, 45.53], [-6.3, 6.21, 45.51], [-5.36, 10.69, 45.28], [-6.44, 8.08, 45.16], [-4.5, 6.28, 44.91], [-2.98, 11.5, 44.33], [-3.69, 8.89, 44.09], [-0.91, 7.53, 43.92], [-6.86, 5.87, 43.73], [-7.44, 11.52, 43.56], [-5.19, 13.04, 43.32], [-1.32, 9.88, 42.73], [1.03, 8.65, 42.48], [-5.18, 10.56, 42.38], [-4.93, 8.15, 42.14], [-2.15, 12.08, 42.13], [-6.31, 12.07, 42.13], [-0.78, 8.16, 42.13], [3.62, 5.73, 41.88], [-2.58, 7.67, 41.77], [-0.23, 6.43, 41.52], [-7.42, 11.08, 40.93], [-5.19, 12.62, 40.69], [-2.99, 10.46, 40.52], [-0.64, 8.78, 40.34], [-6.16, 7.45, 40.16], [-6.85, 4.83, 39.93], [-5.35, 10.08, 39.34], [-3.4, 8.27, 39.09], [3.8, 5.63, 38.99], [0.61, 10.11, 38.73], [-4.92, 14.05, 38.74], [-6.3, 6.2, 38.74], [-3.54, 10.13, 38.73], [0.19, 6.77, 38.49], [-3.69, 11.99, 38.38], [-1.74, 10.2, 38.12], [-5.74, 7.58, 37.54], [-6.46, 4.96, 37.3], [-6.44, 11.45, 37.12], [-4.09, 9.79, 36.94], [-1.91, 7.59, 36.76], [0.34, 9.12, 36.52], [-6.78, 13.81, 35.9], [-4.44, 12.51, 35.72], [0.39, 6.6, 35.68], [-2.14, 12.05, 35.25], [-4.75, 8.1, 35.36], [-0.73, 8.1, 35.33], [-6.25, 12.07, 35.35], [-1.84, 9.63, 35.05], [-8.05, 11.61, 34.95], [-5.73, 10.3, 34.83], [-1.74, 7.14, 34.08], [0.5, 8.53, 33.93], [-6.1, 6.9, 33.61], [-5.96, 12.53, 33.55], [-3.44, 11.27, 32.38], [-3.86, 8.78, 33.24], [-8.56, 6.23, 32.55], [-0.98, 12.31, 32.51], [-1.34, 9.62, 32.33], [-9.83, 7.51, 30.88], [-6.59, 10.15, 32.52], [-3.12, 9.56, 31.68], [-6.76, 6.24, 31.96], [-4.88, 9.6, 30.98], [-7.11, 8.02, 31.36], [-5.01, 6.24, 31.27], [-2.46, 10.26, 29.98], [-2.73, 7.84, 30.99], [-7.48, 5.67, 30.24]], "largest_force_eV_per_A": 0.071}, "notes_on_the_results": {"warnings": ["AgSbF₆'s bare levels, and so the dipole, are those of its partly filled plane, and may be far from a real surface's. So may the line-up, where the crystals hardly bond.", "The joined cell has rearranged, moving an atom of Ag in AgSbF₆ by 2.7 Å, and another search could end elsewhere.", "AgSbF₆ relaxed to a volume 6% under that of the measured structure from which it started."]}, "run_times": ["structure search with the learned potential PET-MAD and D3 (336 atoms): 2,686 s on 16 vCPUs (AMD EPYC).", "r²SCAN+rVV10 potentials and edges of a bulk crystal in our DFT code, 2 runs (4 to 32 atoms): 7 to 9 s each on 16 vCPUs (AMD EPYC, Intel Xeon).", "HSE06 band edges of a bulk crystal in our DFT code (4 atoms): 6 s on 16 vCPUs (AMD EPYC).", "HSE06 band edges of a bulk crystal in our DFT code (32 atoms): 10 s on 60 vCPUs (AMD EPYC).", "r²SCAN+rVV10 relaxation of a slab in our DFT code, 3 runs (144 to 336 atoms): 175 to 1,860 s each on 16 vCPUs (AMD EPYC).", "r²SCAN+rVV10 single point of a slab in our DFT code, 3 runs (144 to 336 atoms): 128 to 551 s each on 16 vCPUs (AMD EPYC, Intel Xeon)."]}